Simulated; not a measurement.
{"formula": "HgCdS2", "space_group": "Pmn2_1", "property": "point defect", "of": {"defect": "F on S's site", "site": ["S", "2a", 0, 0.4207, 0.1242]}, "method": {"name": "r²SCAN+rVV10 supercell at one k-point, searched from several starting structures in PBEsol, corrected for its size, and set against HSE06's band edges", "program": "VASP 6.6.1, with our DFT code for the band edges and the permittivity, and pydefect 0.10.1 for the correction", "known_error": "Twenty donors' levels were 0.15 eV from measured ones on average, but the seven deeper than 0.1 eV were 0.4 off and the worst 1.4; formation energies were 0.5 eV off for Schottky and Frenkel pairs, nearly all in halides, and a like calculation of neutral oxygen vacancies was 0.8 eV off."}, "notes": ["Charges from +1 to −1 were calculated, in a supercell of 48 atoms whose images lie 9.9 Å apart. There, at one mean-value k-point, away from Γ, VASP relaxed eleven defect structures with PBEsol, and then, with r²SCAN+rVV10, the best at each charge that the defect held. A relaxation stops, often at its first step in the second functional, once it is predicted to gain under 4 meV more in the first or 8 meV in the second, and that gain is counted. One that runs out of steps may have up to 50 meV left. The size correction (after Kumagai and Oba) uses a static permittivity of 12.4 to 14.1 by axis. Of two sites it is on the one that is lowest at a charge of +1, by 0.04 eV in PBEsol. Its other charges were started only there, and on another site its levels may differ.", "Only the nearest neighbours are listed, so longer bonds may be left out.", "The remaining notes are on the crystal's structure and ground state.", "Without spin–orbit coupling, a narrow gap in r²SCAN+rVV10 of a compound of Sb, Te, Hg or Tl can be too wide as well as too narrow."], "structure": {"cell": {"a": 4.162, "b": 7.18, "c": 6.78}, "sites": [["Hg", "2a", 0, 0.0849, 0], ["Cd", "2a", 0, 0.4174, 0.4981], ["S", "2a", 0, 0.0846, 0.6222], ["S", "2a", 0, 0.4207, 0.1242]], "relaxed_in": "r²SCAN+rVV10", "starting_structure": "a calculated one from the Alexandria database"}, "values": {"host_band_gap_eV": 1.24, "stable_charges": [1, 0], "transition_levels": [{"charges": "+1/0", "above_valence_band_eV": 1.23, "below_conduction_band_eV": 0.01, "kind": "shallow donor"}], "formation_energy_with_fermi_level_at_valence_band_top_eV": {"+1": -0.02, "0": 1.22, "-1": 2.48}, "formation_energy_with_fermi_level_in_mid_gap_eV": 0.6, "growth_for_these_energies": {"favours_the_defect": "most", "chemical_potentials_from_elements_at_0_K_eV": {"F": -3.25, "S": -0.48}, "in_equilibrium_with": ["the phases into which the crystal would decompose, in its place", "elemental Hg", "solid CdF₂ from the Materials Project"]}}, "ground_state": {"method": "r²SCAN+rVV10", "program": "our DFT code", "energy_above_hull_meV_per_atom": 25, "magnetic_order": "none"}, "notes_on_the_results": {"notes": ["Aligned by the mean electrostatic potential, HSE06's valence-band top lies 0.35 eV below r²SCAN+rVV10's, and its conduction-band bottom 0.28 eV above r²SCAN+rVV10's, whose gap is 0.61 eV with the supercell's settings. These values leave out spin–orbit coupling, which narrows the ground state's gap by 0.02 eV. Unless it is said below, a deep level stays put while those edges move, so its depth changes by that edge's shift.", "The level (+1/0) is shallow: no deeper state of its electron was found by a search that began in PBEsol, and a hydrogen-like model with a calculated band mass of 0.11 free-electron masses binds it by under 0.01 eV. No negative state was found to be stable in the gap (though the crossing (+1/−1) lies only 0.01 eV inside the conduction band).", "At a charge of +1, it has 3 Cd at 2.35 Å, where S had 3 Cd at 2.53 Å and 1 Hg at 2.55 Å (of which 1 Hg is now 3.61 Å away), and lies 0.5 Å off the site.", "At a charge of −1 it or the atoms near it can rearrange, but the best such structure that was found misses being stable by 0.02 eV where it comes nearest: it has 3 Cd at 2.26 to 2.36 Å, where S had 3 Cd at 2.53 Å and 1 Hg at 2.55 Å (of which 1 Hg is now 2.97 Å away), and lies 1.4 Å off the site, and one Hg atom has moved 1.0 Å towards the defect's site.", "These energies put the crystal 25 meV per atom above its competing phases of other formulas, which is within the functional's error, so it is taken as level with them, which narrows the chemical potentials' range or fixes them.", "F₂ is taken as no richer than at 1000 K and 1 bar, and all else is at 0 K. With the Fermi level less than 0.02 eV above the valence-band top its energy is below zero, so it would form until it had pushed the Fermi level back."]}, "run_times": {"this_property": ["Our DFT code, r²SCAN single point, 2 runs (8 atoms): 9 s (54 k-points) and 19 s (180 k-points) on 4 vCPUs (AMD EPYC).", "Our DFT code, r²SCAN single point with band energies (8 atoms, 128 k-points, bands at 142 k-points): 17 s on 16 vCPUs (AMD EPYC).", "Our DFT code, r²SCAN single point with band energies, 2 runs (8 atoms, bands at 4 k-points): 15 s (108 k-points) and 17 s (128 k-points) on 4 vCPUs (AMD EPYC).", "Our DFT code, HSE06 single point (8 atoms, 108 k-points): 58 s on 16 vCPUs (AMD EPYC).", "Our DFT code, r²SCAN DFPT Γ-point phonons, permittivity and Born charges with their ground state (8 atoms, 180 k-points, further k-points of its own for the field's response): 65 s on 16 vCPUs (AMD EPYC).", "pydefect, finite-size charge corrections, 10 runs: 2 s each on 4 vCPUs (AMD EPYC), summing to 20 s.", "Its runs, timed or not, include those on the perfect crystal, and any on an element, but not those behind its hull of competing phases."]}}